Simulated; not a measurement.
{"formula": "Bi2Ti4O11", "space_group": "C2/c", "property": "point defect", "of": {"defect": "O vacancy", "site": ["O", "8f", 0.1839, 0.259, 0.7228]}, "method": {"name": "DD-RSH-CAM supercell at one k-point, with the atoms held where r²SCAN left them after a search in PBEsol, and corrected for its size", "program": "VASP 6.6.1, with our DFT code for the band gap and the permittivities, and pydefect 0.10.1 for the correction", "known_error": "Seven anion vacancies' levels were 0.2 eV from measured ones on average."}, "notes": ["VASP then ran DD-RSH-CAM on four of the defect's structures and on the perfect cell, with the atoms held. Those are the states that were stable in r²SCAN or might become so, and the hybrid hasn't tested any other charge. The valence-band top is the perfect cell's highest level, moved by r²SCAN's step from its k-point to the true top, and the gap of 4.5 eV is DD-RSH-CAM's by our DFT code. These values leave out spin–orbit coupling, which hardly changes the ground state's gap. DD-RSH-CAM's share of exact exchange falls from 100% at short range to 17% at long range, which is the inverse of the crystal's electronic permittivity, and is half way between at 0.3 Å. Where a band edge is made of d levels whose shell isn't full, DD-RSH-CAM's gap can be far too wide: by 1 to 3 eV in the monoxides from MnO to NiO (Liu et al., 2020, J. Phys.: Condens. Matter 32, 015502). In our tests it is 0.7 eV too wide in TiO₂, whose shell is empty, and in LiCoO₂, whose cobalt has no moment, it is 6.5 eV where HSE06 gives 4.2."], "caution": "Some of these results are doubtful; see the notes after them.", "structure": {"cell": {"a": 14.673, "b": 3.805, "c": 15, "beta": 93.01}, "sites": [["Bi", "8f", 0.1788, 0.1717, 0.3197], ["Ti", "8f", 0.0522, 0.2508, 0.6403], ["Ti", "8f", 0.1464, 0.26, 0.0171], ["O", "4e", 0, 0.7718, 0.25], ["O", "8f", 0.054, 0.2496, 0.9254], ["O", "8f", 0.0786, 0.2519, 0.1285], ["O", "8f", 0.1376, 0.2469, 0.5345], ["O", "8f", 0.1839, 0.259, 0.7228], ["O", "8f", 0.2308, 0.2335, 0.9171]], "relaxed_in": "r²SCAN", "starting_structure": "a measured one from the Crystallography Open Database"}, "values": {"host_band_gap_eV": 4.46, "stable_charges": [2, 0], "further_charges_may_be_stable": true, "transition_levels": [{"charges": "+2/0", "above_valence_band_eV": 3.16, "below_conduction_band_eV": 1.3}]}, "ground_state": {"method": "r²SCAN", "program": "our DFT code", "energy_above_hull_meV_per_atom": 0, "magnetic_order": "none"}, "notes_on_the_results": {"notes": ["Charges from +2 to 0 were calculated, in a supercell of 102 atoms whose images lie 9.3 Å apart. There, at one mean-value k-point, away from Γ, VASP relaxed nine defect structures with PBEsol, and then, with r²SCAN, the best at each charge that the defect held. A relaxation stops, often at its first step in the second functional, once it is predicted to gain under 4 meV more in the first or 8 meV in the second, and that gain is counted. One that runs out of steps may have up to 50 meV left. The size correction (after Kumagai and Oba) uses a static permittivity of 28 to 72 by axis. Of three sites it is on the one that is lowest at a charge of +2, by 0.24 and 0.68 eV in PBEsol. Its other charges were started only there, and on another site its levels may differ. Of the six sites that O has, only three were calculated.", "As the Fermi level rises through the gap, the defect's charge goes from +2 to 0. (+2/0) lies 3.16 eV above the valence-band top and 1.30 eV below the conduction-band bottom. It takes more than one electron at once (negative U), and there the charge +1 lies 0.51 eV higher. No negative state was found to be stable in the gap.", "Counting from the valence-band top, the study from r²SCAN's energies, in HSE06's gap of 3.6 eV, has (+2/0) at 2.68 eV. That puts (+2/0) 0.91 eV below HSE06's conduction-band bottom.", "At a charge of +2, its 3 nearest Bi (at first 2.16 to 2.61 Å away) move by up to 0.7 Å outwards, and its nearest Ti (at first 2.24 Å away) moves about 0.15 Å outwards. At a charge of 0, its 3 nearest Bi (at first 2.16 to 2.61 Å away) move by up to 0.1 Å outwards and 0.2 Å inwards, and its nearest Ti (at first 2.24 Å away) moves about 0.15 Å outwards.", "No run was made at a negative charge, since the search stops where PBEsol shows no level of the defect's own for more electrons, so such a state isn't ruled out.", "The remaining notes are on the crystal's structure and ground state.", "Without spin–orbit coupling, a wide gap in r²SCAN of an oxide of Bi is typically within about 10% of the measured edge of absorption."]}, "run_times": {"this_property": ["Our DFT code, r²SCAN DFPT permittivity and Born charges with their ground state (34 atoms, 48 k-points, further k-points of its own for the field's response): 85 s on 16 vCPUs (AMD EPYC).", "Our DFT code, RPA@r²SCAN dielectric matrix at one q-point with its ground state (34 atoms, 3 k-points, 1,744 empty bands, 150 eV screening cutoff): 81 s on 16 vCPUs (AMD EPYC).", "Our DFT code, DD-RSH-CAM single point (34 atoms, 24 k-points): 4.2 min on 16 vCPUs (AMD EPYC).", "Our DFT code, DD-RSH-CAM's screened stand-in single point with band energies (34 atoms, 24 k-points, bands at 3 k-points): 6.6 min on 16 vCPUs (AMD EPYC).", "Our DFT code, r²SCAN single point (34 atoms, 24 k-points): 19 s on 4 vCPUs (AMD EPYC).", "Our DFT code, HSE06 single point with band energies (34 atoms, 24 k-points, bands at 3 k-points): 5.1 min on 16 vCPUs (AMD EPYC).", "Our DFT code, r²SCAN single point with band energies (34 atoms, 54 k-points, bands at 4 k-points): 12 s on 16 vCPUs (AMD EPYC).", "Our DFT code, r²SCAN DFPT Γ-point phonons, permittivity and Born charges with their ground state (34 atoms, 48 k-points, further k-points of its own for the field's response): 2.9 min on 16 vCPUs (AMD EPYC).", "Our DFT code, r²SCAN DFPT Γ-point phonons with their ground state (34 atoms, 150 k-points): 6.1 min on 16 vCPUs (AMD EPYC).", "pydefect, finite-size charge corrections, 14 runs: 2 to 8 s each on 4 vCPUs, summing to 36 s.", "Its runs, timed or not, include those on the perfect crystal, and the semilocal search for the defect's structures."]}}